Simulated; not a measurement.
{"formula": "Ba3SrPt8", "space_group": "R3m", "property": "electric field gradients and quadrupole couplings", "method": {"name": "r²SCAN", "program": "dft", "known_error": "These runs use's own PAW data, which differ from the ground state's."}, "notes": ["The gradients are for atoms at rest. Vzz is the tensor's principal value of largest size. A coupling is the size of eQVzz/h, for the isotope's tabulated quadrupole moment Q (Stone, IAEA, INDC(NDS)-0833, 2021). A site's number counts its element's sites in the structure's order.", "Spin–orbit coupling is left out, which can move the gradients at and beside Pt. In our tests it moved some heavy elements' by next to nothing, and Bi's in Bi₂Se₃ by over half."], "caution": "Some of these results are doubtful; see the notes after them.", "values": {"sites": {"Ba1": {"Vzz_1e21_V_per_m2": 1.56, "asymmetry": 0.0, "isotope": "137Ba", "quadrupole_coupling_size_MHz": 8.87, "highest_NQR_line_MHz": 4.44}, "Ba2": {"Vzz_1e21_V_per_m2": -0.19, "asymmetry": 0.0, "isotope": "137Ba", "quadrupole_coupling_size_MHz": 1.06, "highest_NQR_line_MHz": 0.528}, "Ba3": {"Vzz_1e21_V_per_m2": -1.31, "asymmetry": 0.0, "isotope": "137Ba", "quadrupole_coupling_size_MHz": 7.46, "highest_NQR_line_MHz": 3.73}, "Sr": {"Vzz_1e21_V_per_m2": 0.01}, "Pt1": {"Vzz_1e21_V_per_m2": -24.4, "asymmetry": 0.0, "Vzz_axis": "along c"}, "Pt2": {"Vzz_1e21_V_per_m2": -30.4, "asymmetry": 0.0, "Vzz_axis": "along c"}, "Pt3": {"Vzz_1e21_V_per_m2": -27.1, "asymmetry": 0.16, "Vzz_axis": "at 33° to its shortest bond (to Pt)"}, "Pt4": {"Vzz_1e21_V_per_m2": -27.9, "asymmetry": 0.15, "Vzz_axis": "at 35° to its shortest bond (to Pt)"}}}, "structure": {"cell": {"a": 5.621, "c": 27.524}, "sites": [["Ba", "3a", 0, 0, 0], ["Ba", "3a", 0, 0, 0.1251], ["Ba", "3a", 0, 0, 0.5], ["Sr", "3a", 0, 0, 0.6249], ["Pt", "3a", 0, 0, 0.3122], ["Pt", "3a", 0, 0, 0.8127], ["Pt", "9b", 0.1661, 0.8339, 0.8972], ["Pt", "9b", 0.1676, 0.8324, 0.3944]], "relaxed_in": "r²SCAN", "starting_structure": "a calculated one from the Alexandria database"}, "ground_state": {"method": "r²SCAN", "program": "dft", "energy_above_hull_meV_per_atom": 6, "magnetic_order": "none"}, "notes_on_the_results": {"notes": ["By Löwdin's projections in the DFT code, Pt2's d orbitals hold 9.07 electrons, and dxy + dx²−y² − (dxz + dyz)/2 − dz² is +0.15, with z along the axis of Vzz; Pt3's d orbitals hold 9.05 electrons, and dxy + dx²−y² − (dxz + dyz)/2 − dz² is +0.16, with z along the axis of Vzz; Pt4's d orbitals hold 9.06 electrons, and dxy + dx²−y² − (dxz + dyz)/2 − dz² is +0.16, with z along the axis of Vzz. These counts move charge from anions to cations, so they compare only between sites with like neighbours, and to about 0.03 electron. A positive imbalance makes Vzz more positive, but uneven p orbitals, which aren't counted, often outweigh it.", "The gradient at Pt1, Pt2, Pt3 and Pt4 is what is left of large parts that cancel.", "At Ba1, Ba2, Ba3 and Sr, a coarser mesh of k-points may change the gradient by up to a quarter, or by 0.04 × 10²¹ V/m² where it is small.", "We haven't compared a gradient at Pt1, Pt2, Pt3 and Pt4 with measurement, so the known error doesn't cover it.", "At Sr the asymmetry comes out as 0.00, and 87Sr's coupling and highest NQR line as 0.084 and 0.014 MHz. Only Vzz is given as a value, and it shows only that the gradient is near zero, since in a metal so small a one may be mostly the k-mesh's noise."]}, "run_times": {"this_property": ["r²SCAN single point with electric field gradients (12 atoms, 864 k-points): 2.0 min on 4 vCPUs (Intel Xeon).", "r²SCAN single point with electric field gradients on a coarser k-mesh as a check (12 atoms, 392 k-points): 71 s on 4 vCPUs (Intel Xeon).", "r²SCAN single point (12 atoms, 392 k-points): 62 s on 4 vCPUs (AMD EPYC).", "Together these used 17 vCPU-minutes."]}}